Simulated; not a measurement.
{"reaction": "AlMeF2 → AlF2 + Me", "what": "Loss of Me from difluoro(methyl)aluminium as a radical, in the gas", "ligands": {"Me": "methyl"}, "about": "Each species is calculated as one uncharged molecule in vacuum, in its lowest form found, whatever its form in a real solid, liquid or vapour. Molecules are chosen to fill series, and some have never been made.", "series": ["Loss of Me from MMeF2 as a radical, in the gas", "Loss of X from AlF2X as a radical, in the gas", "Loss of Me from AlMeZ2 as a radical, in the gas", "Loss of Me from AlMeₙF₃₋ₙ as a radical, in the gas"], "method": {"program": "The DFT code, in Gaussian basis sets, with all electrons and scalar relativity (X2C).", "structures": "Shapes, conformers and spins were searched with the learned potential OrbMol-v2. The lowest few of each spin were then relaxed in PBE0-D3(BJ), which also gave the harmonic vibrations. That used x2c-TZVPPall on C and H, and the energies' basis on other atoms.", "energies": "Single points on those structures, each with a search for lower electronic states, in x2c-TZVPPall (quadruple zeta from K on) with added diffuse functions, and with no counterpoise correction. Open shells are unrestricted, and so is a singlet where that lowers it. Each species has the spin that is lowest in ωB97M-V, which is the main method. ωB97M(2) is a double hybrid.", "CCSD(T)": "On restricted Hartree–Fock orbitals, in x2c-TZVPPall, plus MP2's change on going to x2c-QZVPPall with added diffuse functions. Hf to Hg instead have cc-pwCVTZ-PP and cc-pwCVQZ-PP, with core potentials. The valence is correlated, with any shells just under it, and the rest is frozen. It isn't extrapolated to a complete basis.", "thermal_terms": "An ideal gas at 1 bar, of rigid rotors with PBE0-D3(BJ)'s unscaled harmonic vibrations. The entropy of modes under about 100 cm⁻¹ is damped by Grimme's formula. Only one conformer counts, so entropies and free energies of floppy molecules are rough. All the methods share these terms, and the spin–orbit shift.", "charges_and_bond_orders": "Intrinsic charges and spin populations come from the DFT code's own form of intrinsic atomic orbitals, and bond orders are Wiberg–Mayer indices in similar orbitals.", "spin_orbit_coupling": "Only degenerate radicals' first-order lowering is counted, from their PBE0 orbitals, or for a free atom from the DFT code's built-in PBE atom."}, "check_against_measurements": "This reaction counts as unchecked, as the check had too few cases like it. On 36 measured main-group bond enthalpies (nearly all to H, halogens or alkyls, and none of them to Ga or In), ωB97M-V is off by a mean of 10 kJ/mol (3.1%), and passes the marks that were set beforehand.", "check_of_the_search": "Of 139 random reactions that were searched again, with 2.5 times the effort and other random starts, 0 of 263 species and 2 of 32 saddles came out over 4 kJ/mol lower. The largest fall in a barrier was 41 kJ/mol (13%). The reaction enthalpies moved by a mean of 0.1 kJ/mol (0.04%). That leaves out 1 whose repeat hadn't ended.", "products_less_reactants": {"enthalpy_at_298_K_kJ_per_mol": {"ωB97M-V": 366.4, "PBE0-D3(BJ)": 343.7, "r²SCAN-D4": 330.1, "ωB97M(2)": 355.4, "CCSD(T)": 353.9}, "agreement": "The 5 values agree on its sign. They span 36 kJ/mol, or 10% of ωB97M-V's.", "its_parts_kJ_per_mol": {"ωB97M-V electronic energy": 379.4, "spin–orbit shift": 0.0, "PBE0-D3(BJ) zero-point energy": -17.3, "heating to 298 K": 4.2}, "PBE0-D3(BJ)_entropy_at_298_K_J_per_mol_K": 144, "ωB97M-V_Gibbs_energy_at_1_bar_kJ_per_mol": {"298 K": 324, "500 K": 293, "700 K": 263}, "D3(BJ)_dispersion's_part_of_PBE0's_value_kJ_per_mol": 3.8}, "the_broken_bond_in_PBE0-D3(BJ)": {"ligand": "Me", "distances_Å": {"Al–C": 1.924}, "bond_order": 0.85, "relaxed_force_constant_N_per_m": 253, "ligand's_intrinsic_charge_e": -0.36, "ligand's_Bader_charge_e": -0.7, "electronic_energy_to_part_the_unrelaxed_fragments_kJ_per_mol": 393, "their_relaxation_afterwards_kJ_per_mol": {"the rest": -1, "the ligand": -36}}, "ceilings_on_the_rate": {"method": "A rough ceiling, as no path was searched: the equilibrium constant, times the rate at which the two products would rejoin if every collision of hard spheres 5 Å across did so, and at most kT/h. A barrier to rejoining, a change of spin or the need to line up makes the real rate lower, perhaps by powers of ten. It's the forward rate alone, in the high-pressure limit, so a small molecule at a reactor's pressure can be far slower, and a surface far faster. The rates aren't checked against measurements, and an error of 10 kJ/mol changes one 8-fold at 300 °C. The methods share their entropies, whose error can be tenfold too, and isn't in the spread.", "200 °C": {"log10_of_the_rate_per_s": {"ωB97M-V": -22.8, "PBE0-D3(BJ)": -20.3, "r²SCAN-D4": -18.8, "ωB97M(2)": -21.6, "CCSD(T)": -21.4}, "spread_across_methods_in_powers_of_ten": 4.0, "in_ωB97M-V": {"set_by": "the products' parting", "ΔH_kJ_per_mol": 366, "log10_of_the_prefactor_of_exp(−ΔH/RT)_per_s": 17.6}}, "300 °C": {"log10_of_the_rate_per_s": {"ωB97M-V": -15.7, "PBE0-D3(BJ)": -13.7, "r²SCAN-D4": -12.4, "ωB97M(2)": -14.7, "CCSD(T)": -14.6}, "spread_across_methods_in_powers_of_ten": 3.3, "in_ωB97M-V": {"set_by": "the products' parting", "ΔH_kJ_per_mol": 366, "log10_of_the_prefactor_of_exp(−ΔH/RT)_per_s": 17.6}}, "400 °C": {"log10_of_the_rate_per_s": {"ωB97M-V": -10.8, "PBE0-D3(BJ)": -9.0, "r²SCAN-D4": -8.0, "ωB97M(2)": -9.9, "CCSD(T)": -9.8}, "spread_across_methods_in_powers_of_ten": 2.8, "in_ωB97M-V": {"set_by": "the products' parting", "ΔH_kJ_per_mol": 365, "log10_of_the_prefactor_of_exp(−ΔH/RT)_per_s": 17.5}}}, "species": [{"species": "AlMeF2", "name": "difluoro(methyl)aluminium", "formula": "CH3AlF2", "spin": "singlet", "starts_relaxed": {"by the learned potential": 24, "by DFT, until clearly higher": 3}, "in_PBE0-D3(BJ)": {"bonds_to_the_centre": [{"ligand": "Me", "count": 1, "distances_Å": {"Al–C": 1.924}, "bond_order": 0.85, "relaxed_force_constant_N_per_m": 253, "ligand's_intrinsic_charge_e": -0.36}, {"ligand": "F", "count": 2, "distances_Å": {"Al–F": 1.644}, "bond_order": 0.66, "relaxed_force_constant_N_per_m": 465, "ligand's_intrinsic_charge_e": -0.61}], "angles_degrees": {"C–Al–F": [121, 122], "F–Al–F": [116]}, "centre's_charge_e": {"intrinsic": 1.58, "Bader": 2.46}, "dipole_moment_D": 2.3, "highest_filled_level_eV": -9.34, "orbital_gap_eV": 8.42, "zero_point_energy_kJ_per_mol": 106.7, "entropy_at_298_K_J_per_mol_K": 316, "strongest_harmonic_infrared_bands_[cm⁻¹,km/mol]": [[238, 51], [248, 40], [680, 71], [830, 147], [913, 197]], "atoms_Å": "Al 0.000 0.000 0.000; C -1.050 0.591 1.500; H -0.998 -0.109 2.334; H -2.100 0.694 1.212; H -0.717 1.573 1.844; F 0.318 0.996 -1.269; F 0.620 -1.520 -0.093"}}, {"species": "AlF2", "name": "aluminium difluoride", "formula": "AlF2", "spin": "doublet", "⟨S²⟩_in_ωB97M-V": 0.751, "starts_relaxed": {"by the learned potential": 8, "by DFT, until clearly higher": 3}, "in_PBE0-D3(BJ)": {"bonds_to_the_centre": [{"ligand": "F", "count": 2, "distances_Å": {"Al–F": 1.647}, "bond_order": 0.69, "relaxed_force_constant_N_per_m": 449, "ligand's_intrinsic_charge_e": -0.61}], "angles_degrees": {"F–Al–F": [120]}, "centre's_charge_e": {"intrinsic": 1.21, "Bader": 1.78}, "centre's_intrinsic_spin_population": 0.9, "dipole_moment_D": 1.82, "highest_filled_level_eV": -7.08, "orbital_gap_eV": 3.69, "zero_point_energy_kJ_per_mol": 11.2, "entropy_at_298_K_J_per_mol_K": 266, "strongest_harmonic_infrared_bands_[cm⁻¹,km/mol]": [[230, 36], [748, 71], [897, 154]], "atoms_Å": "Al 0.000 0.000 0.000; F -0.377 0.894 1.331; F 1.577 -0.243 -0.406"}}, {"species": "Me", "name": "methyl radical", "formula": "CH3", "smiles": "[CH3]", "spin": "doublet", "⟨S²⟩_in_ωB97M-V": 0.753}], "run_times": ["search over shapes, conformers and spins, with the learned potential OrbMol-v2, 3 runs (3 to 7 atoms): 14 to 21 s each on 4 vCPUs (AMD EPYC, Intel Xeon).", "PBE0-D3(BJ) relaxations and vibrations, in the DFT code, 3 runs (3 to 7 atoms): 14 to 78 s each on 4 vCPUs (AMD EPYC, Intel Xeon).", "single points in four functionals, with PBE0's charges and bond orders, in the DFT code, 3 runs (3 to 7 atoms): 12 to 34 s each on 4 vCPUs (AMD EPYC).", "CCSD(T) in a triple-zeta basis, and MP2 in a quadruple-zeta one, in the DFT code (7 atoms): 17 s on 8 vCPUs (AMD EPYC).", "CCSD(T) in a triple-zeta basis, and MP2 in a quadruple-zeta one, in the DFT code, 2 runs (3 to 4 atoms): 4 to 9 s each on 4 vCPUs (AMD EPYC).", "PBE0-D3(BJ) single points of the two unrelaxed fragments, in the DFT code (3 atoms): 7 s on 4 vCPUs (AMD EPYC)."]}